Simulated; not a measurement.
{"title": "Diffusion of Zr through ScAl, by Al vacancies", "method": "Plane-wave PAW DFT in our DFT code, in a neutral periodic cell of the ideal crystal, of fixed size, at 0 K, with no zero-point energy or spin–orbit coupling. The learned potential PET-OMat-S 1.0 proposed starting structures, and gives none of the values. r²SCAN relaxed them with quicker settings: a 2×2×2 k-mesh, a smearing of 0.2 eV, coarser grids, larger cores for a host's late metals, and plane waves that fade out around 390 eV. r²SCAN's energies are single points at those structures, on a 5×5×5 mesh (interpolated from a coarser one) with that cutoff at 390 eV and a search for lower electronic and magnetic states, and are extrapolated from a smearing of 0.1 eV to none. PBEsol, RPBE and optB86b-vdW gave single points on the coarse mesh, with spin only where r²SCAN has moments and with those structures stretched to each one's own lattice, and take r²SCAN's correction for the mesh.", "search": "The potential found 13 forms and tried 91 paths between them. r²SCAN then made 13 relaxations, screened the saddles that could matter by single points, and made 8 climbing-image elastic bands, from bent starts. No saddle's vibrations were calculated. The search allows one vacancy, within 6.1 Å of the guest, and at most one host atom on a wrong site, so it leaves out clusters of vacancies. This is diffusion through the perfect lattice, while in a real film grain boundaries are often much faster.", "definitions": "The migration barrier is the highest saddle of the lowest path found on which the guest can travel without end, over the defect's lowest form. The pair has to travel as a whole, so the vacancy must also get round the guest, or leave it and come back. A binding energy is positive where the two attract. The activation energies are the highest saddle over the lone guest on its site, with and without the cost of making the vacancy, and hold at low temperature while few guests are paired. But where a vacancy costs less than the binding energy, most guests on these sites are paired in equilibrium, so the one with equilibrium vacancies counts from the pair, and equals the migration barrier. Clusters aren't allowed for. A guest that prefers another sort of site has to pay that difference too. A removed host atom goes to a reservoir at either of two limits. Each is where the host meets that pure element (hexagonal close-packed Sc; face-centred cubic Al) or, if that comes first, where the other element's vacancies cost nothing. Each method has its own limits, which are named as in r²SCAN. These are outer bounds, which ignore antisites, the host's other compounds and any that the guest would form. A relaxation volume is by how much the defect would swell a free crystal, and directions are on the conventional cell's three axes.", "known_errors": "Against measurements, the main method's activation energies with equilibrium vacancies, taken at a pure element's chemical potential or midway between the two and not at these records' narrower limits, were 51% off on average (2.25 eV, and at worst 101% too high, for Mo in MoSi₂) for 10 cases in TiC, ZrC, NbC, NiAl, MoSi₂, TiSi₂, CoSi₂ and TiN, and 9 were too high. That misses our mark for the values. The other functionals erred alike. The cell's size and the search's limits explain a part. The rest, which wasn't tested, is probably that real samples are off stoichiometry, and diffuse by clusters of defects or along boundaries. So diffusion in a real film may be many decades faster. The barrier wasn't checked apart from the other terms. In tests, a final mesh 1.6 times as dense moved 9 barriers by 0.01 eV on average (0.4% of their size, and 0.03 eV at most), and 21 vacancies' formation energies by 0.03 eV on average (1.4% of their size, and 0.13 eV at most). Cells of twice the size moved 14 barriers by 0.09 eV on average (3.0% of their size, and 0.39 eV at most), and 12 vacancies' formation energies by 0.07 eV on average (2.3% of their size, and 0.29 eV at most). VASP in our DFT code's place moved 7 barriers by 0.01 eV on average (0.3% of their size, and 0.02 eV at most), and 4 vacancies' formation energies by 0.01 eV on average (0.3% of their size, and 0.02 eV at most). The search can miss a lower path or form. Of 53 routes that a test searched again, twice as hard and with other potentials, 4 ended with a saddle or a resting form over 0.1 eV lower, and 2 with one that much higher, by up to 23% of the barrier. Binding energies are less sure in proportion. The denser mesh moved 7 of them by 0.03 eV on average (9% of their size, and 0.06 eV at most), and the larger cells moved 10 by 0.04 eV (10%, and 0.14 eV at most).", "host": {"name": "ScAl", "structure": "CsCl type", "space_group": "Pm-3m (221)", "r²SCAN lattice constants, Å": [3.371, 3.371, 3.371], "r²SCAN bulk modulus, GPa": 81, "supercell": "108 sites, at least 14.3 Å from their images", "formation energy, eV per atom": {"r²SCAN": -0.49, "PBEsol": -0.47, "RPBE": -0.43, "optB86b-vdW": -0.48}, "r²SCAN mean Bader charges, e": {"Sc": 1.28, "Al": -1.28}, "r²SCAN chemical potentials, in eV from the pure elements'": {"Sc-rich": {"Sc": 0.0, "Al": -0.98}, "Al-rich": {"Sc": -0.98, "Al": 0.0}}}, "no_result": "The highest saddle of the lowest path wasn't converged in r²SCAN.", "the lowest form, in r²SCAN": {"form": "The guest is on a site of Al, 0.03 Å from its centre. Empty site: Al (5.8 Å from the guest).", "guest's nearest atoms' distances, Å": {"Sc": [2.97, 2.97, 2.97, 2.99, 2.99, 2.99, 3.02, 3.12], "Al": [3.21, 3.22, 3.22, 3.25, 3.25, 3.25]}, "guest's Bader charge, e": 0.09, "guest's Bader volume, Å³": 21.7, "guest's moment, μB": 0.82, "relaxation volume, Å³": 11.3, "atoms around the guest (x y z from it, Å)": "Sc 1.70 1.74 1.70; Sc -1.74 -1.70 1.70; Sc 1.70 -1.70 -1.73; Sc -1.73 1.73 1.71; Sc -1.73 -1.72 -1.73; Sc 1.72 1.73 -1.73; Sc -1.74 1.74 -1.74; Sc 1.81 -1.80 1.80; Al 0.01 -0.01 3.21; Al 0.01 -3.22 0.01; Al 3.22 -0.01 0.01; Al -0.01 0.01 -3.25; Al -3.25 0.01 -0.01; Al -0.01 3.25 -0.01"}, "run_times": ["r²SCAN relaxation of the perfect supercell, in our DFT code (108 atoms): 83 s on 16 vCPUs (AMD EPYC).", "r²SCAN single points at the full cutoff, on the fine mesh with a search for lower electronic states, and on the coarse mesh, in our DFT code, 8 runs (107 to 108 atoms): 26 to 69 s each on one H100.", "single points in PBEsol, RPBE, optB86b-vdW, in our DFT code, 4 runs (107 to 108 atoms): 12 to 110 s each on one H100.", "relaxations of a reference crystal or molecule in each functional, in our DFT code, 8 runs (1 to 2 atoms): 5 to 22 s each on 8 vCPUs (AMD EPYC, Intel Xeon).", "a search for forms and paths with the learned potential PET-OMat-S 1.0, which only proposes structures (107 atoms): 623 s on 8 vCPUs (Intel Xeon).", "a stretch of the search for the lowest path, which is many r²SCAN relaxations and elastic bands, in our DFT code (107 atoms): 278 s on one H100.", "a search for single sites' forms with the learned potential PET-OMat-S 1.0, which only proposes structures, 2 runs (107 to 108 atoms): 45 to 127 s each on 4 vCPUs (AMD EPYC, Intel Xeon).", "r²SCAN relaxations of one site, in our DFT code, 2 runs (107 to 108 atoms): 117 to 123 s each on 8 vCPUs (AMD EPYC, AMD EPYC 9755)."]}